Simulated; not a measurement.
{"material": "amorphous Sc₀.₆Sn₀.₄O₁.₇ on GaN", "family": "amorphous insulators on GaN and silicon carbide", "design": {"channel": "GaN", "host": "Sc", "guest": "Sn", "share": 0.4, "nitrogen": 0}, "what": "one periodic stack of amorphous Sc₀.₆Sn₀.₄O₁.₇ and GaN(0001), with two interfaces", "formula": "Ga120Sc24Sn16H18N120O77", "method": "Quenched from the melt with the learned potential PET-MAD, and partly relaxed in r²SCAN with the channel's inner planes held. The barriers use this stack's line-up, HSE06 edges for the channel, and dielectric-dependent PBE0 edges for the vibrating glass. The channel is two mirrored halves, whose backs are capped with hydrogen and face each other across a gap.", "check_against_measurements": {"summary": "Barriers for holes were compared with 18 photoemission values from three groups, mostly of simple oxides on GaN. A change of insulator within one group's values was 0.63 eV off, against 1.03 eV for predicting no change, but among the metal oxides alone it was hardly better than predicting no change. Barriers for electrons failed the same check (1.6 eV off, no better than no change), and oxynitrides, the interface's own dipole and the other properties are unchecked.", "properties": {"barrier for holes": {"bar": "missed, with an error in a change of 0.63 eV, where 0.5 was allowed and predicting no change gives 1.03", "least_change_taken_as_resolved": "0.65 eV"}}, "failed": {"barrier for electrons": "an error in a change of 1.63 eV, against a bar of 0.50 and 1.60 for predicting no change"}}, "known_limit": "Against 12 measured cases on GaN and SiC, ten of this method's conduction edges were within about 0.8 eV, as often high as low. MgO's was about 3 eV too low, and that of an oxide of Al and Ti 1.5 eV too high. So a change in the barrier for electrons between insulators was no better than predicting none.", "caveats": ["By our own rule, a cell is partly crystallised if its cations' strongest Bragg peak is over half a perfect crystal's. Glassy ones have 0.15 to 0.4 of it, and some lie between.", "The hybrid's gaps of these glasses can miss those of real films by about 2 eV either way. Silica's is 9.9 eV against a measured 8.9 (Afanas'ev and Stesmans, 2000), and MgO's barriers on GaN are 2.3 eV for holes and 0.1 for electrons, against a measured 1.2 and 2.8 (Supardan and colleagues, 2019)."], "quench_ps": 13.8, "partly_crystallised": false, "strongest_bragg_peak_of_the_cations": 0.303, "barriers_ev": {"electrons": 0.602, "holes": 0.889}, "r2scan_gap_at_one_k_point_ev": 2.345, "largest_force_left_ev_angstrom": 0.09, "structure_from_learned_potential": {"lattice_angstrom": [[9.567, 5.524, 0.0], [-9.567, 5.524, 0.0], [0.0, 0.0, 44.988]], "sites_fractional": [["Ga", 0.0018, 0.4997, 0.6225], ["Ga", 0.1671, 0.8319, 0.622], ["Ga", 0.0005, 0.001, 0.6233], ["Ga", 0.1699, 0.3346, 0.6241], ["Ga", 0.333, 0.666, 0.6243], ["Ga", 0.3341, 0.1663, 0.623], ["Ga", 0.4993, 0.4991, 0.6234], ["Ga", 0.667, 0.8342, 0.6247], ["Ga", 0.5049, 0.0019, 0.623], ["Ga", 0.6698, 0.3351, 0.6225], ["Ga", 0.8341, 0.6678, 0.6223], ["Ga", 0.8369, 0.1693, 0.6245], ["N", 0.1687, 0.6675, 0.6088], ["N", 0.3351, 0.9996, 0.6095], ["N", 0.1674, 0.166, 0.6093], ["N", 0.334, 0.499, 0.6092], ["N", 0.5015, 0.8335, 0.6095], ["N", 0.4998, 0.3329, 0.6091], ["N", 0.6663, 0.6672, 0.6098], ["N", 0.8335, 0.9995, 0.6098], ["N", 0.6723, 0.17, 0.6089], ["N", 0.8348, 0.5022, 0.6086], ["N", 0.0004, 0.8349, 0.609], ["N", 0.0034, 0.3329, 0.6095], ["Ga", 0.1674, 0.6667, 0.5658], ["Ga", 0.3338, 0.0001, 0.5659], ["Ga", 0.1667, 0.1667, 0.566], ["Ga", 0.3332, 0.4997, 0.5661], ["Ga", 0.5002, 0.833, 0.5663], ["Ga", 0.4999, 0.3335, 0.5659], ["Ga", 0.6663, 0.667, 0.5662], ["Ga", 0.833, 0.9998, 0.5663], ["Ga", 0.668, 0.1673, 0.5659], ["Ga", 0.8335, 0.5001, 0.5656], ["Ga", 1.0, 0.8338, 0.5657], ["Ga", 0.0004, 0.3328, 0.5662], ["N", 0.0, 0.5, 0.5517], ["N", 0.1667, 0.8333, 0.5517], ["N", 0.0, 0.0, 0.5517], ["N", 0.1667, 0.3333, 0.5517], ["N", 0.3333, 0.6667, 0.5517], ["N", 0.3333, 0.1667, 0.5517], ["N", 0.5, 0.5, 0.5517], ["N", 0.6667, 0.8333, 0.5517], ["N", 0.5, 0.0, 0.5517], ["N", 0.6667, 0.3333, 0.5517], ["N", 0.8333, 0.6667, 0.5517], ["N", 0.8333, 0.1667, 0.5517], ["Ga", 0.0, 0.5, 0.5082], ["Ga", 0.1667, 0.8333, 0.5082], ["Ga", 0.0, 0.0, 0.5082], ["Ga", 0.1667, 0.3333, 0.5082], ["Ga", 0.3333, 0.6667, 0.5082], ["Ga", 0.3333, 0.1667, 0.5082], ["Ga", 0.5, 0.5, 0.5082], ["Ga", 0.6667, 0.8333, 0.5082], ["Ga", 0.5, 0.0, 0.5082], ["Ga", 0.6667, 0.3333, 0.5082], ["Ga", 0.8333, 0.6667, 0.5082], ["Ga", 0.8333, 0.1667, 0.5082], ["N", 0.1667, 0.6667, 0.494], ["N", 0.3333, 1.0, 0.494], ["N", 0.1667, 0.1667, 0.494], ["N", 0.3333, 0.5, 0.494], ["N", 0.5, 0.8333, 0.494], ["N", 0.5, 0.3333, 0.494], ["N", 0.6667, 0.6667, 0.494], ["N", 0.8333, 1.0, 0.494], ["N", 0.6667, 0.1667, 0.494], ["N", 0.8333, 0.5, 0.494], ["N", 0.0, 0.8333, 0.494], ["N", 1.0, 0.3333, 0.494], ["Ga", 0.1667, 0.6667, 0.4505], ["Ga", 0.3333, 1.0, 0.4505], ["Ga", 0.1667, 0.1667, 0.4505], ["Ga", 0.3333, 0.5, 0.4505], ["Ga", 0.5, 0.8333, 0.4505], ["Ga", 0.5, 0.3333, 0.4505], ["Ga", 0.6667, 0.6667, 0.4505], ["Ga", 0.8333, 1.0, 0.4505], ["Ga", 0.6667, 0.1667, 0.4505], ["Ga", 0.8333, 0.5, 0.4505], ["Ga", 0.0, 0.8333, 0.4505], ["Ga", 1.0, 0.3333, 0.4505], ["N", 0.0, 0.5, 0.4363], ["N", 0.1667, 0.8333, 0.4363], ["N", 0.0, 0.0, 0.4363], ["N", 0.1667, 0.3333, 0.4363], ["N", 0.3333, 0.6667, 0.4363], ["N", 0.3333, 0.1667, 0.4363], ["N", 0.5, 0.5, 0.4363], ["N", 0.6667, 0.8333, 0.4363], ["N", 0.5, 0.0, 0.4363], ["N", 0.6667, 0.3333, 0.4363], ["N", 0.8333, 0.6667, 0.4363], ["N", 0.8333, 0.1667, 0.4363], ["Ga", 0.0, 0.5, 0.3927], ["Ga", 0.1667, 0.8333, 0.3927], ["Ga", 0.0, 0.0, 0.3927], ["Ga", 0.1667, 0.3333, 0.3927], ["Ga", 0.3333, 0.6667, 0.3927], ["Ga", 0.3333, 0.1667, 0.3927], ["Ga", 0.5, 0.5, 0.3927], ["Ga", 0.6667, 0.8333, 0.3927], ["Ga", 0.5, 0.0, 0.3927], ["Ga", 0.6667, 0.3333, 0.3927], ["Ga", 0.8333, 0.6667, 0.3927], ["Ga", 0.8333, 0.1667, 0.3927], ["N", 0.1667, 0.6667, 0.3785], ["N", 0.3333, 1.0, 0.3785], ["N", 0.1667, 0.1667, 0.3785], ["N", 0.3333, 0.5, 0.3785], ["N", 0.5, 0.8333, 0.3785], ["N", 0.5, 0.3333, 0.3785], ["N", 0.6667, 0.6667, 0.3785], ["N", 0.8333, 1.0, 0.3785], ["N", 0.6667, 0.1667, 0.3785], ["N", 0.8333, 0.5, 0.3785], ["N", 0.0, 0.8333, 0.3785], ["N", 1.0, 0.3333, 0.3785], ["H", 0.3333, 1.0, 0.3558], ["H", 0.1667, 0.1667, 0.3558], ["H", 0.3333, 0.5, 0.3558], ["H", 0.5, 0.8333, 0.3558], ["H", 0.6667, 0.6667, 0.3558], ["H", 0.6667, 0.1667, 0.3558], ["H", 0.8333, 0.5, 0.3558], ["H", 0.0, 0.8333, 0.3558], ["H", 1.0, 0.3333, 0.3558], ["Ga", 0.0074, 0.503, 0.0003], ["Ga", 0.1667, 0.8337, 0.0012], ["Ga", 0.0022, 0.0049, 0.0023], ["Ga", 0.1669, 0.3317, 0.0076], ["Ga", 0.3392, 0.6699, 0.9994], ["Ga", 0.3344, 0.1639, 0.9995], ["Ga", 0.5056, 0.5037, 0.9963], ["Ga", 0.6734, 0.8373, 0.9973], ["Ga", 0.5062, 0.0001, 0.0002], ["Ga", 0.6689, 0.3334, 0.9998], ["Ga", 0.835, 0.6654, 0.998], ["Ga", 0.8354, 0.1713, 0.0], ["N", 0.1733, 0.6695, 0.0144], ["N", 0.3366, 0.9986, 0.0145], ["N", 0.1732, 0.1689, 0.0161], ["N", 0.3367, 0.5007, 0.0128], ["N", 0.5054, 0.8325, 0.0136], ["N", 0.5006, 0.3358, 0.0127], ["N", 0.6694, 0.6685, 0.0128], ["N", 0.8341, 0.0026, 0.0147], ["N", 0.6689, 0.1689, 0.0151], ["N", 0.8376, 0.5005, 0.0136], ["N", 0.9984, 0.8336, 0.0143], ["N", 0.0039, 0.3372, 0.0157], ["Ga", 0.1677, 0.6671, 0.0577], ["Ga", 0.3341, 0.9997, 0.0577], ["Ga", 0.1678, 0.1655, 0.0592], ["Ga", 0.3362, 0.5021, 0.0578], ["Ga", 0.5016, 0.8338, 0.0572], ["Ga", 0.5002, 0.3342, 0.0567], ["Ga", 0.6675, 0.6675, 0.0565], ["Ga", 0.8323, 0.9997, 0.0576], ["Ga", 0.6669, 0.1671, 0.0578], ["Ga", 0.8336, 0.5003, 0.0572], ["Ga", 0.999, 0.8323, 0.0576], ["Ga", 0.9987, 0.3337, 0.0589], ["N", 0.0, 0.5, 0.072], ["N", 0.1667, 0.8333, 0.072], ["N", 0.0, 0.0, 0.072], ["N", 0.1667, 0.3333, 0.072], ["N", 0.3333, 0.6667, 0.072], ["N", 0.3333, 0.1667, 0.072], ["N", 0.5, 0.5, 0.072], ["N", 0.6667, 0.8333, 0.072], ["N", 0.5, 0.0, 0.072], ["N", 0.6667, 0.3333, 0.072], ["N", 0.8333, 0.6667, 0.072], ["N", 0.8333, 0.1667, 0.072], ["Ga", 0.0, 0.5, 0.1155], ["Ga", 0.1667, 0.8333, 0.1155], ["Ga", 0.0, 0.0, 0.1155], ["Ga", 0.1667, 0.3333, 0.1155], ["Ga", 0.3333, 0.6667, 0.1155], ["Ga", 0.3333, 0.1667, 0.1155], ["Ga", 0.5, 0.5, 0.1155], ["Ga", 0.6667, 0.8333, 0.1155], ["Ga", 0.5, 0.0, 0.1155], ["Ga", 0.6667, 0.3333, 0.1155], ["Ga", 0.8333, 0.6667, 0.1155], ["Ga", 0.8333, 0.1667, 0.1155], ["N", 0.1667, 0.6667, 0.1297], ["N", 0.3333, 1.0, 0.1297], ["N", 0.1667, 0.1667, 0.1297], ["N", 0.3333, 0.5, 0.1297], ["N", 0.5, 0.8333, 0.1297], ["N", 0.5, 0.3333, 0.1297], ["N", 0.6667, 0.6667, 0.1297], ["N", 0.8333, 1.0, 0.1297], ["N", 0.6667, 0.1667, 0.1297], ["N", 0.8333, 0.5, 0.1297], ["N", 0.0, 0.8333, 0.1297], ["N", 1.0, 0.3333, 0.1297], ["Ga", 0.1667, 0.6667, 0.1732], ["Ga", 0.3333, 1.0, 0.1732], ["Ga", 0.1667, 0.1667, 0.1732], ["Ga", 0.3333, 0.5, 0.1732], ["Ga", 0.5, 0.8333, 0.1732], ["Ga", 0.5, 0.3333, 0.1732], ["Ga", 0.6667, 0.6667, 0.1732], ["Ga", 0.8333, 1.0, 0.1732], ["Ga", 0.6667, 0.1667, 0.1732], ["Ga", 0.8333, 0.5, 0.1732], ["Ga", 0.0, 0.8333, 0.1732], ["Ga", 1.0, 0.3333, 0.1732], ["N", 0.0, 0.5, 0.1874], ["N", 0.1667, 0.8333, 0.1874], ["N", 0.0, 0.0, 0.1874], ["N", 0.1667, 0.3333, 0.1874], ["N", 0.3333, 0.6667, 0.1874], ["N", 0.3333, 0.1667, 0.1874], ["N", 0.5, 0.5, 0.1874], ["N", 0.6667, 0.8333, 0.1874], ["N", 0.5, 0.0, 0.1874], ["N", 0.6667, 0.3333, 0.1874], ["N", 0.8333, 0.6667, 0.1874], ["N", 0.8333, 0.1667, 0.1874], ["Ga", 0.0, 0.5, 0.2309], ["Ga", 0.1667, 0.8333, 0.2309], ["Ga", 0.0, 0.0, 0.2309], ["Ga", 0.1667, 0.3333, 0.2309], ["Ga", 0.3333, 0.6667, 0.2309], ["Ga", 0.3333, 0.1667, 0.2309], ["Ga", 0.5, 0.5, 0.2309], ["Ga", 0.6667, 0.8333, 0.2309], ["Ga", 0.5, 0.0, 0.2309], ["Ga", 0.6667, 0.3333, 0.2309], ["Ga", 0.8333, 0.6667, 0.2309], ["Ga", 0.8333, 0.1667, 0.2309], ["N", 0.1667, 0.6667, 0.2452], ["N", 0.3333, 1.0, 0.2452], ["N", 0.1667, 0.1667, 0.2452], ["N", 0.3333, 0.5, 0.2452], ["N", 0.5, 0.8333, 0.2452], ["N", 0.5, 0.3333, 0.2452], ["N", 0.6667, 0.6667, 0.2452], ["N", 0.8333, 1.0, 0.2452], ["N", 0.6667, 0.1667, 0.2452], ["N", 0.8333, 0.5, 0.2452], ["N", 0.0, 0.8333, 0.2452], ["N", 1.0, 0.3333, 0.2452], ["H", 0.3333, 1.0, 0.2678], ["H", 0.1667, 0.1667, 0.2678], ["H", 0.3333, 0.5, 0.2678], ["H", 0.5, 0.8333, 0.2678], ["H", 0.6667, 0.6667, 0.2678], ["H", 0.6667, 0.1667, 0.2678], ["H", 0.8333, 0.5, 0.2678], ["H", 0.0, 0.8333, 0.2678], ["H", 1.0, 0.3333, 0.2678], ["O", 0.7741, 0.6844, 0.7677], ["Sc", 0.5339, 0.8822, 0.9256], ["Sn", 0.178, 0.6865, 0.9353], ["O", 0.2775, 0.3541, 0.7905], ["Sn", 0.8328, 0.1063, 0.8725], ["O", 0.0245, 0.5177, 0.9594], ["O", 0.5464, 0.702, 0.906], ["Sc", 0.148, 0.8753, 0.8212], ["O", 0.5352, 0.0304, 0.6628], ["O", 0.0051, 0.0019, 0.6658], ["O", 0.2196, 0.7336, 0.8162], ["O", 0.8354, 0.6693, 0.6645], ["Sc", 0.5458, 0.1066, 0.7571], ["O", 0.0341, 0.0509, 0.9631], ["Sn", 0.9058, 0.5802, 0.87], ["O", 0.462, 0.6318, 0.7763], ["O", 0.5167, 0.3417, 0.7115], ["Sc", 0.1679, 0.0504, 0.7616], ["O", 0.2387, 0.5816, 0.9047], ["O", 0.657, 0.3397, 0.6631], ["O", 0.23, 0.3413, 0.8476], ["O", 0.5136, 0.5386, 0.9559], ["Sc", 0.9181, 0.1773, 0.7557], ["Sn", 0.3442, 0.9706, 0.88], ["O", 0.7958, 0.666, 0.8894], ["O", 0.7743, 0.402, 0.8966], ["Sn", 0.0046, 0.6406, 0.6866], ["Sc", 0.6297, 0.2966, 0.8659], ["O", 0.6331, 0.1414, 0.7168], ["O", 0.4636, 0.3173, 0.8426], ["O", 0.0338, 0.35, 0.7855], ["Sc", 0.5669, 0.7665, 0.8576], ["O", 0.0594, 0.3144, 0.7254], ["O", 0.5981, 0.1959, 0.7998], ["O", 0.0089, 0.6267, 0.9096], ["O", 0.7246, 0.0955, 0.7703], ["Sn", 0.4143, 0.1886, 0.8083], ["O", 0.6064, 0.6253, 0.8351], ["O", 0.1043, 0.8571, 0.7745], ["O", 0.0002, 0.8499, 0.7141], ["O", 0.9968, 0.4937, 0.6624], ["Sc", 0.7379, 0.7205, 0.9279], ["O", 0.4969, 0.1528, 0.8965], ["O", 0.5322, 0.0115, 0.9597], ["O", 0.7124, 0.0273, 0.9094], ["O", 0.9157, 0.5638, 0.7858], ["O", 0.119, 0.6879, 0.7225], ["Sc", 0.0917, 0.1949, 0.8148], ["Sc", 0.1311, 0.9772, 0.9384], ["O", 0.1803, 0.3153, 0.6652], ["Sc", 0.4828, 0.6694, 0.6898], ["O", 0.8891, 0.1531, 0.8284], ["O", 0.361, 0.0199, 0.8358], ["Sc", 0.9248, 0.8685, 0.8721], ["Sc", 0.3415, 0.3339, 0.6945], ["O", 0.3104, 0.3471, 0.9134], ["O", 0.2114, 0.0529, 0.8974], ["O", 0.1331, 0.8152, 0.9607], ["Sn", 0.1704, 0.9889, 0.6894], ["Sn", 0.3961, 0.7532, 0.7958], ["O", 0.4195, 0.9034, 0.7669], ["Sc", 0.9544, 0.6956, 0.7514], ["Sc", 0.5101, 0.1667, 0.6887], ["O", 0.9389, 0.747, 0.8366], ["Sc", 0.4996, 0.1568, 0.9407], ["O", 0.4977, 0.8302, 0.7123], ["Sc", 0.662, 0.0053, 0.6921], ["Sc", 0.7568, 0.5948, 0.8108], ["O", 0.8693, 0.1995, 0.9613], ["Sc", 0.832, 0.8447, 0.6953], ["Sn", 0.5739, 0.5689, 0.7539], ["O", 0.7685, 0.904, 0.8627], ["O", 0.3233, 0.1283, 0.9593], ["Sn", 0.1816, 0.2145, 0.8832], ["O", 0.9963, 0.1915, 0.9002], ["O", 0.9239, 0.9029, 0.917], ["O", 0.5023, 0.4973, 0.6653], ["O", 0.6971, 0.8607, 0.956], ["O", 0.3409, 0.6549, 0.6638], ["O", 0.663, 0.3271, 0.9586], ["Sc", 0.3215, 0.817, 0.7287], ["O", 0.3648, 0.6222, 0.8339], ["O", 0.8473, 0.1564, 0.6653], ["Sn", 0.0587, 0.5308, 0.8024], ["O", 0.1997, 0.0841, 0.807], ["O", 0.0201, 0.098, 0.7731], ["O", 0.6598, 0.659, 0.7122], ["O", 0.3312, 0.8842, 0.9212], ["O", 0.7598, 0.459, 0.8395], ["O", 0.6862, 0.1511, 0.8562], ["Sn", 0.4173, 0.4665, 0.8232], ["Sn", 0.0134, 0.1855, 0.6903], ["O", 0.5724, 0.8852, 0.8186], ["O", 0.3855, 0.1498, 0.7646], ["O", 0.5558, 0.4434, 0.7887], ["O", 0.8497, 0.0248, 0.7142], ["O", 0.8149, 0.6354, 0.957], ["O", 0.1771, 0.1502, 0.7137], ["O", 0.343, 0.6747, 0.9571], ["O", 0.1636, 0.805, 0.8663], ["O", 0.0357, 0.5175, 0.8478], ["O", 0.0493, 0.0653, 0.8538], ["Sc", 0.2388, 0.6643, 0.8627], ["O", 0.221, 0.612, 0.7694], ["Sn", 0.6737, 0.4993, 0.6885], ["Sn", 0.6931, 0.0919, 0.814], ["Sc", 0.2257, 0.4413, 0.7573], ["O", 0.3308, 0.1561, 0.6649], ["O", 0.1432, 0.8233, 0.6635], ["O", 0.4384, 0.8417, 0.8746], ["Sn", 0.3782, 0.5402, 0.9263], ["Sc", 0.8768, 0.0581, 0.9384], ["O", 0.8393, 0.5454, 0.7147], ["Sc", 0.843, 0.4801, 0.9377], ["O", 0.3317, 0.9938, 0.7121], ["O", 0.6714, 0.8341, 0.6667], ["O", 0.3849, 0.4933, 0.7239]]}, "structure_after_r2scan": {"lattice_angstrom": [[9.567, 5.524, 0.0], [-9.567, 5.524, 0.0], [0.0, 0.0, 44.988]], "sites_fractional": [["Ga", 0.9992, 0.4986, 0.6232], ["Ga", 0.1643, 0.8299, 0.6222], ["Ga", 0.9976, 0.9992, 0.6232], ["Ga", 0.167, 0.3328, 0.6243], ["Ga", 0.3302, 0.6642, 0.6243], ["Ga", 0.3313, 0.1646, 0.623], ["Ga", 0.4962, 0.497, 0.6234], ["Ga", 0.6641, 0.8323, 0.6246], ["Ga", 0.5022, 0.0002, 0.6229], ["Ga", 0.6671, 0.3335, 0.6227], ["Ga", 0.8311, 0.6659, 0.6225], ["Ga", 0.8338, 0.1674, 0.6246], ["N", 0.1659, 0.6658, 0.6089], ["N", 0.3324, 0.998, 0.6097], ["N", 0.1648, 0.1645, 0.6094], ["N", 0.3313, 0.4972, 0.6093], ["N", 0.4991, 0.832, 0.6096], ["N", 0.4972, 0.3312, 0.6092], ["N", 0.6635, 0.6654, 0.6099], ["N", 0.831, 0.9981, 0.6099], ["N", 0.6697, 0.1686, 0.609], ["N", 0.8324, 0.5007, 0.6088], ["N", 0.9978, 0.8332, 0.6091], ["N", 0.0008, 0.332, 0.6098], ["Ga", 0.1669, 0.6664, 0.5659], ["Ga", 0.3335, 0.9999, 0.566], ["Ga", 0.1664, 0.1667, 0.5661], ["Ga", 0.3328, 0.4995, 0.5662], ["Ga", 0.4999, 0.8329, 0.5663], ["Ga", 0.4996, 0.3333, 0.5659], ["Ga", 0.666, 0.6668, 0.5662], ["Ga", 0.8327, 0.9997, 0.5664], ["Ga", 0.6677, 0.1672, 0.566], ["Ga", 0.8334, 0.5001, 0.5658], ["Ga", 0.9996, 0.8335, 0.5657], ["Ga", 0.0002, 0.3329, 0.5664], ["N", 0.0, 0.5, 0.5517], ["N", 0.1667, 0.8333, 0.5517], ["N", 0.0, 0.0, 0.5517], ["N", 0.1667, 0.3333, 0.5517], ["N", 0.3333, 0.6667, 0.5517], ["N", 0.3333, 0.1667, 0.5517], ["N", 0.5, 0.5, 0.5517], ["N", 0.6667, 0.8333, 0.5517], ["N", 0.5, 0.0, 0.5517], ["N", 0.6667, 0.3333, 0.5517], ["N", 0.8333, 0.6667, 0.5517], ["N", 0.8333, 0.1667, 0.5517], ["Ga", 0.0, 0.5, 0.5082], ["Ga", 0.1667, 0.8333, 0.5082], ["Ga", 0.0, 0.0, 0.5082], ["Ga", 0.1667, 0.3333, 0.5082], ["Ga", 0.3333, 0.6667, 0.5082], ["Ga", 0.3333, 0.1667, 0.5082], ["Ga", 0.5, 0.5, 0.5082], ["Ga", 0.6667, 0.8333, 0.5082], ["Ga", 0.5, 0.0, 0.5082], ["Ga", 0.6667, 0.3333, 0.5082], ["Ga", 0.8333, 0.6667, 0.5082], ["Ga", 0.8333, 0.1667, 0.5082], ["N", 0.1667, 0.6667, 0.494], ["N", 0.3333, 1.0, 0.494], ["N", 0.1667, 0.1667, 0.494], ["N", 0.3333, 0.5, 0.494], ["N", 0.5, 0.8333, 0.494], ["N", 0.5, 0.3333, 0.494], ["N", 0.6667, 0.6667, 0.494], ["N", 0.8333, 1.0, 0.494], ["N", 0.6667, 0.1667, 0.494], ["N", 0.8333, 0.5, 0.494], ["N", 0.0, 0.8333, 0.494], ["N", 1.0, 0.3333, 0.494], ["Ga", 0.1667, 0.6667, 0.4505], ["Ga", 0.3333, 1.0, 0.4505], ["Ga", 0.1667, 0.1667, 0.4505], ["Ga", 0.3333, 0.5, 0.4505], ["Ga", 0.5, 0.8333, 0.4505], ["Ga", 0.5, 0.3333, 0.4505], ["Ga", 0.6667, 0.6667, 0.4505], ["Ga", 0.8333, 1.0, 0.4505], ["Ga", 0.6667, 0.1667, 0.4505], ["Ga", 0.8333, 0.5, 0.4505], ["Ga", 0.0, 0.8333, 0.4505], ["Ga", 1.0, 0.3333, 0.4505], ["N", 0.0, 0.5, 0.4363], ["N", 0.1667, 0.8333, 0.4363], ["N", 0.0, 0.0, 0.4363], ["N", 0.1667, 0.3333, 0.4363], ["N", 0.3333, 0.6667, 0.4363], ["N", 0.3333, 0.1667, 0.4363], ["N", 0.5, 0.5, 0.4363], ["N", 0.6667, 0.8333, 0.4363], ["N", 0.5, 0.0, 0.4363], ["N", 0.6667, 0.3333, 0.4363], ["N", 0.8333, 0.6667, 0.4363], ["N", 0.8333, 0.1667, 0.4363], ["Ga", 0.0, 0.5, 0.3927], ["Ga", 0.1667, 0.8333, 0.3927], ["Ga", 0.0, 0.0, 0.3927], ["Ga", 0.1667, 0.3333, 0.3927], ["Ga", 0.3333, 0.6667, 0.3927], ["Ga", 0.3333, 0.1667, 0.3927], ["Ga", 0.5, 0.5, 0.3927], ["Ga", 0.6667, 0.8333, 0.3927], ["Ga", 0.5, 0.0, 0.3927], ["Ga", 0.6667, 0.3333, 0.3927], ["Ga", 0.8333, 0.6667, 0.3927], ["Ga", 0.8333, 0.1667, 0.3927], ["N", 0.1667, 0.6667, 0.3785], ["N", 0.3333, 1.0, 0.3785], ["N", 0.1667, 0.1667, 0.3785], ["N", 0.3333, 0.5, 0.3785], ["N", 0.5, 0.8333, 0.3785], ["N", 0.5, 0.3333, 0.3785], ["N", 0.6667, 0.6667, 0.3785], ["N", 0.8333, 1.0, 0.3785], ["N", 0.6667, 0.1667, 0.3785], ["N", 0.8333, 0.5, 0.3785], ["N", 0.0, 0.8333, 0.3785], ["N", 1.0, 0.3333, 0.3785], ["H", 0.3333, 1.0, 0.3558], ["H", 0.1667, 0.1667, 0.3558], ["H", 0.3333, 0.5, 0.3558], ["H", 0.5, 0.8333, 0.3558], ["H", 0.6667, 0.6667, 0.3558], ["H", 0.6667, 0.1667, 0.3558], ["H", 0.8333, 0.5, 0.3558], ["H", 0.0, 0.8333, 0.3558], ["H", 1.0, 0.3333, 0.3558], ["Ga", 0.0046, 0.5029, 0.0002], ["Ga", 0.1641, 0.8335, 0.0013], ["Ga", 0.0002, 0.0047, 0.0022], ["Ga", 0.1652, 0.3317, 0.0074], ["Ga", 0.3364, 0.6702, 0.9992], ["Ga", 0.3326, 0.1639, 0.9997], ["Ga", 0.5027, 0.5044, 0.9963], ["Ga", 0.6721, 0.8373, 0.9976], ["Ga", 0.5037, 0.9994, 0.9998], ["Ga", 0.6664, 0.3328, 1.0], ["Ga", 0.8325, 0.6648, 0.998], ["Ga", 0.8335, 0.1706, 0.0002], ["N", 0.1709, 0.6692, 0.0144], ["N", 0.3348, 0.9982, 0.0145], ["N", 0.1713, 0.1689, 0.016], ["N", 0.3347, 0.5015, 0.0129], ["N", 0.5037, 0.8324, 0.0134], ["N", 0.4987, 0.3363, 0.0127], ["N", 0.6674, 0.668, 0.0129], ["N", 0.8327, 0.0025, 0.015], ["N", 0.6663, 0.1679, 0.015], ["N", 0.8352, 0.5002, 0.0137], ["N", 0.996, 0.8334, 0.0144], ["N", 0.0023, 0.3374, 0.0156], ["Ga", 0.1675, 0.6671, 0.0576], ["Ga", 0.334, 0.9996, 0.0576], ["Ga", 0.1677, 0.1656, 0.0591], ["Ga", 0.3359, 0.5022, 0.0577], ["Ga", 0.5014, 0.8338, 0.057], ["Ga", 0.4999, 0.3343, 0.0566], ["Ga", 0.6672, 0.6674, 0.0564], ["Ga", 0.8321, 0.9997, 0.0576], ["Ga", 0.6663, 0.1668, 0.0577], ["Ga", 0.8332, 0.5003, 0.0572], ["Ga", 0.9985, 0.8323, 0.0576], ["Ga", 0.9985, 0.3338, 0.0587], ["N", 0.0, 0.5, 0.072], ["N", 0.1667, 0.8333, 0.072], ["N", 0.0, 0.0, 0.072], ["N", 0.1667, 0.3333, 0.072], ["N", 0.3333, 0.6667, 0.072], ["N", 0.3333, 0.1667, 0.072], ["N", 0.5, 0.5, 0.072], ["N", 0.6667, 0.8333, 0.072], ["N", 0.5, 0.0, 0.072], ["N", 0.6667, 0.3333, 0.072], ["N", 0.8333, 0.6667, 0.072], ["N", 0.8333, 0.1667, 0.072], ["Ga", 0.0, 0.5, 0.1155], ["Ga", 0.1667, 0.8333, 0.1155], ["Ga", 0.0, 0.0, 0.1155], ["Ga", 0.1667, 0.3333, 0.1155], ["Ga", 0.3333, 0.6667, 0.1155], ["Ga", 0.3333, 0.1667, 0.1155], ["Ga", 0.5, 0.5, 0.1155], ["Ga", 0.6667, 0.8333, 0.1155], ["Ga", 0.5, 0.0, 0.1155], ["Ga", 0.6667, 0.3333, 0.1155], ["Ga", 0.8333, 0.6667, 0.1155], ["Ga", 0.8333, 0.1667, 0.1155], ["N", 0.1667, 0.6667, 0.1297], ["N", 0.3333, 1.0, 0.1297], ["N", 0.1667, 0.1667, 0.1297], ["N", 0.3333, 0.5, 0.1297], ["N", 0.5, 0.8333, 0.1297], ["N", 0.5, 0.3333, 0.1297], ["N", 0.6667, 0.6667, 0.1297], ["N", 0.8333, 1.0, 0.1297], ["N", 0.6667, 0.1667, 0.1297], ["N", 0.8333, 0.5, 0.1297], ["N", 0.0, 0.8333, 0.1297], ["N", 1.0, 0.3333, 0.1297], ["Ga", 0.1667, 0.6667, 0.1732], ["Ga", 0.3333, 1.0, 0.1732], ["Ga", 0.1667, 0.1667, 0.1732], ["Ga", 0.3333, 0.5, 0.1732], ["Ga", 0.5, 0.8333, 0.1732], ["Ga", 0.5, 0.3333, 0.1732], ["Ga", 0.6667, 0.6667, 0.1732], ["Ga", 0.8333, 1.0, 0.1732], ["Ga", 0.6667, 0.1667, 0.1732], ["Ga", 0.8333, 0.5, 0.1732], ["Ga", 0.0, 0.8333, 0.1732], ["Ga", 1.0, 0.3333, 0.1732], ["N", 0.0, 0.5, 0.1874], ["N", 0.1667, 0.8333, 0.1874], ["N", 0.0, 0.0, 0.1874], ["N", 0.1667, 0.3333, 0.1874], ["N", 0.3333, 0.6667, 0.1874], ["N", 0.3333, 0.1667, 0.1874], ["N", 0.5, 0.5, 0.1874], ["N", 0.6667, 0.8333, 0.1874], ["N", 0.5, 0.0, 0.1874], ["N", 0.6667, 0.3333, 0.1874], ["N", 0.8333, 0.6667, 0.1874], ["N", 0.8333, 0.1667, 0.1874], ["Ga", 0.0, 0.5, 0.2309], ["Ga", 0.1667, 0.8333, 0.2309], ["Ga", 0.0, 0.0, 0.2309], ["Ga", 0.1667, 0.3333, 0.2309], ["Ga", 0.3333, 0.6667, 0.2309], ["Ga", 0.3333, 0.1667, 0.2309], ["Ga", 0.5, 0.5, 0.2309], ["Ga", 0.6667, 0.8333, 0.2309], ["Ga", 0.5, 0.0, 0.2309], ["Ga", 0.6667, 0.3333, 0.2309], ["Ga", 0.8333, 0.6667, 0.2309], ["Ga", 0.8333, 0.1667, 0.2309], ["N", 0.1667, 0.6667, 0.2452], ["N", 0.3333, 1.0, 0.2452], ["N", 0.1667, 0.1667, 0.2452], ["N", 0.3333, 0.5, 0.2452], ["N", 0.5, 0.8333, 0.2452], ["N", 0.5, 0.3333, 0.2452], ["N", 0.6667, 0.6667, 0.2452], ["N", 0.8333, 1.0, 0.2452], ["N", 0.6667, 0.1667, 0.2452], ["N", 0.8333, 0.5, 0.2452], ["N", 0.0, 0.8333, 0.2452], ["N", 1.0, 0.3333, 0.2452], ["H", 0.3333, 1.0, 0.2678], ["H", 0.1667, 0.1667, 0.2678], ["H", 0.3333, 0.5, 0.2678], ["H", 0.5, 0.8333, 0.2678], ["H", 0.6667, 0.6667, 0.2678], ["H", 0.6667, 0.1667, 0.2678], ["H", 0.8333, 0.5, 0.2678], ["H", 0.0, 0.8333, 0.2678], ["H", 1.0, 0.3333, 0.2678], ["O", 0.7595, 0.6772, 0.7678], ["Sc", 0.5175, 0.8797, 0.9239], ["Sn", 0.1672, 0.685, 0.9349], ["O", 0.2613, 0.35, 0.7902], ["Sn", 0.8175, 0.1024, 0.8727], ["O", 0.0158, 0.517, 0.9595], ["O", 0.5368, 0.7019, 0.9062], ["Sc", 0.1352, 0.8754, 0.8212], ["O", 0.5285, 0.0254, 0.6629], ["O", 0.999, 0.9988, 0.6658], ["O", 0.2073, 0.7323, 0.8163], ["O", 0.827, 0.6654, 0.6647], ["Sc", 0.5344, 0.1014, 0.7571], ["O", 0.0288, 0.049, 0.963], ["Sn", 0.8925, 0.5762, 0.8699], ["O", 0.4545, 0.6293, 0.7781], ["O", 0.5079, 0.3357, 0.7115], ["Sc", 0.1575, 0.0476, 0.7611], ["O", 0.2308, 0.5838, 0.9046], ["O", 0.6502, 0.3363, 0.6632], ["O", 0.2154, 0.3366, 0.8469], ["O", 0.5041, 0.5393, 0.956], ["Sc", 0.903, 0.1706, 0.7553], ["Sn", 0.3325, 0.9714, 0.8797], ["O", 0.7842, 0.6618, 0.8898], ["O", 0.7605, 0.3982, 0.8964], ["Sn", 0.9958, 0.6407, 0.6873], ["Sc", 0.6157, 0.2935, 0.8654], ["O", 0.6236, 0.1347, 0.717], ["O", 0.4497, 0.3148, 0.8426], ["O", 0.0142, 0.3432, 0.7852], ["Sc", 0.5542, 0.7624, 0.8576], ["O", 0.0475, 0.3069, 0.7251], ["O", 0.5873, 0.192, 0.7998], ["O", 0.9985, 0.6209, 0.9091], ["O", 0.71, 0.0857, 0.7706], ["Sn", 0.4053, 0.1892, 0.8077], ["O", 0.5921, 0.6198, 0.8356], ["O", 0.0869, 0.8537, 0.7749], ["O", 0.992, 0.8415, 0.7131], ["O", 0.9913, 0.4948, 0.6632], ["Sc", 0.7277, 0.7176, 0.9284], ["O", 0.4889, 0.1498, 0.8965], ["O", 0.5214, 0.0064, 0.9593], ["O", 0.7019, 0.0261, 0.91], ["O", 0.9029, 0.5591, 0.7862], ["O", 0.1098, 0.6821, 0.7232], ["Sc", 0.0779, 0.1873, 0.8145], ["Sc", 0.1266, 0.9761, 0.9382], ["O", 0.1733, 0.3119, 0.6655], ["Sc", 0.4756, 0.6645, 0.6895], ["O", 0.8759, 0.1443, 0.8288], ["O", 0.3491, 0.0199, 0.8358], ["Sc", 0.9119, 0.8647, 0.8721], ["Sc", 0.3335, 0.3292, 0.6946], ["O", 0.298, 0.3491, 0.9124], ["O", 0.2073, 0.0586, 0.8979], ["O", 0.1235, 0.8122, 0.9613], ["Sn", 0.1631, 0.9853, 0.6891], ["Sn", 0.383, 0.7492, 0.7959], ["O", 0.406, 0.8964, 0.7664], ["Sc", 0.9415, 0.6895, 0.7519], ["Sc", 0.503, 0.1622, 0.6885], ["O", 0.9246, 0.742, 0.8368], ["Sc", 0.4935, 0.1554, 0.9404], ["O", 0.4919, 0.8244, 0.7126], ["Sc", 0.6539, 0.9999, 0.6923], ["Sc", 0.7442, 0.5923, 0.8111], ["O", 0.8641, 0.1954, 0.9615], ["Sc", 0.822, 0.8376, 0.6951], ["Sn", 0.5598, 0.5641, 0.754], ["O", 0.755, 0.9006, 0.8636], ["O", 0.3187, 0.1275, 0.9596], ["Sn", 0.1707, 0.2117, 0.8823], ["O", 0.9849, 0.1856, 0.8993], ["O", 0.9163, 0.8994, 0.917], ["O", 0.495, 0.4928, 0.6654], ["O", 0.6962, 0.8593, 0.9565], ["O", 0.3338, 0.6518, 0.6639], ["O", 0.6575, 0.3235, 0.959], ["Sc", 0.3132, 0.812, 0.7277], ["O", 0.3516, 0.6194, 0.8346], ["O", 0.8404, 0.1527, 0.6655], ["Sn", 0.0469, 0.5266, 0.8024], ["O", 0.1909, 0.0837, 0.8061], ["O", 0.009, 0.0952, 0.7727], ["O", 0.65, 0.6533, 0.7125], ["O", 0.3154, 0.8854, 0.9212], ["O", 0.7466, 0.4562, 0.8395], ["O", 0.6745, 0.1485, 0.856], ["Sn", 0.4032, 0.464, 0.8225], ["Sn", 0.0053, 0.1793, 0.6901], ["O", 0.5573, 0.8813, 0.8191], ["O", 0.375, 0.144, 0.7643], ["O", 0.5393, 0.4367, 0.7887], ["O", 0.8406, 0.0179, 0.7141], ["O", 0.8058, 0.6315, 0.9573], ["O", 0.1679, 0.1446, 0.7137], ["O", 0.3331, 0.6736, 0.9571], ["O", 0.1509, 0.8061, 0.8665], ["O", 0.0236, 0.5159, 0.8477], ["O", 0.0436, 0.0562, 0.8532], ["Sc", 0.2254, 0.6644, 0.8626], ["O", 0.2091, 0.6034, 0.7704], ["Sn", 0.6654, 0.494, 0.6888], ["Sn", 0.6812, 0.0869, 0.814], ["Sc", 0.2071, 0.4312, 0.7568], ["O", 0.324, 0.1527, 0.665], ["O", 0.1376, 0.8207, 0.6636], ["O", 0.4276, 0.8411, 0.8758], ["Sn", 0.3689, 0.5406, 0.9261], ["Sc", 0.8687, 0.053, 0.9382], ["O", 0.8297, 0.5399, 0.715], ["Sc", 0.8336, 0.4765, 0.9372], ["O", 0.3234, 0.9894, 0.7119], ["O", 0.6643, 0.8289, 0.6666], ["O", 0.3753, 0.488, 0.7247]]}, "definitions": "The barrier for holes is the channel's valence edge less the insulator's, and that for electrons is the insulator's conduction edge less the channel's. By our own rule, the glass's valence edge passes over one filled level for every 20 anions, which in oxides usually puts it 0.2 to 0.7 eV under the highest, and with nitrogen can put it further. Its conduction edge passes over up to as many empty levels that are spread over fewer than ten atoms.", "run_times": ["r²SCAN and HSE06 on the channel's crystal (4 atoms): 11 s on 16 vCPUs (Intel Xeon).", "melt, quench and vibrations of the glass with PET-MAD, 6 runs (108 atoms): 2,103 to 2,204 s each on 4 vCPUs (AMD EPYC).", "r²SCAN relaxation of the glass in the DFT code, 6 runs (108 atoms): 97 to 537 s each on 16 vCPUs (AMD EPYC).", "levels of the glass in the DFT code, once with HSE06 and twice with dielectric-dependent PBE0, 6 runs (108 atoms): 332 to 601 s each on 16 vCPUs (AMD EPYC, Intel Xeon).", "melt and quench of the insulator on the channel with PET-MAD, 10 runs (285 atoms): 939 to 1,798 s each on 16 vCPUs (AMD EPYC, Intel Xeon).", "r²SCAN relaxation of the stack in the DFT code, 10 runs (375 atoms): 354 to 692 s each on 16 vCPUs (AMD EPYC, Intel Xeon)."]}